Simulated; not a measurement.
{"formula": "La2Cu2GeSi", "space_group": "P-6m2", "property": "surface energy and work function", "of": {"face": "(0 0 0 1)", "terminations": ["half a plane of La, with CuSi at 2.06 Å beneath it as cut", "half a plane of La, with CuGe at 2.08 Å beneath it as cut"]}, "method": {"name": "r²SCAN on a slab", "program": "dft", "known_error": "In our r²SCAN tests, work functions were 0.2 eV too low on average and up to 0.7 (37 faces of 16 crystals), and five elements' mean surface energies within 21% of measurement; compounds' are untested."}, "notes": ["The surface stress is rough: in our test on one face of a metal, it went from 0.8 to 1.9 N/m with the mesh and the thickness.", "The cut leaves half of one plane on each side, and a face that ends in a whole plane can have very different values.", "The cut breaks 19.0 La–Cu (3.21 to 3.23 Å), 9.5 La–Ge (3.23 Å) and 9.5 La–Si (3.21 Å) bonds per nm², for the two new faces together.", "The slab's two sides differ, so its energy and stress are their means, and any pair of numbers is in the order of the terminations.", "The slab is bare and stoichiometric. A learned potential (PET-OMat) chose its cut and starting positions, from which r²SCAN relaxed it, with its middle held. A reconstruction may have been missed, and no other thickness was tried."], "structure": {"cell": {"a": 4.265, "c": 8.297}, "sites": [["La", "2g", 0, 0, 0.2489], ["Cu", "1c", "1/3", "2/3", 0], ["Cu", "1f", "2/3", "1/3", 0.5], ["Ge", "1d", "1/3", "2/3", 0.5], ["Si", "1e", "2/3", "1/3", 0]], "relaxed_in": "r²SCAN", "starting_structure": "a calculated one from the Open Quantum Materials Database", "slab": {"atoms": 24, "thickness_A": 16.6, "surface_cell": {"a": 4.27, "b": 7.39, "gamma": 90.0}}}, "values": {"mean_surface_energy_J_per_m2": 1.37, "work_function_eV": [1.77, 1.79], "mean_tensile_surface_stress_averaged_over_directions_N_per_m": 0.5, "outer_atoms_move_out_from_slab_middle_A": [{"La": -0.39}, {"La": -0.39}]}, "ground_state": {"method": "r²SCAN", "program": "dft", "energy_above_hull_meV_per_atom": 2, "magnetic_order": "none"}, "notes_on_the_results": {"notes": ["Another cut of this face gives 1.6 J/m², as the mean of its two sides."]}, "run_times": {"this_property": ["The learned potential PET-OMat, first guess at the structure, which DFT may not use (6 atoms): 8 s on 4 vCPUs (Intel Xeon).", "The learned potential PET-OMat, screening and relaxations of candidate slabs, 3 runs (at most 112 atoms): from 31 s (1 face) to 5.0 min (13 faces) on 16 vCPUs (AMD EPYC), summing to 6.4 min.", "r²SCAN relaxation in a fixed cell, 5 runs (cell with vacuum): from 12 s (12 atoms, 81 k-points, 6 steps) to 2.3 min (30 atoms, 36 k-points, 6 steps) on 16 vCPUs, summing to 4.8 min.", "r²SCAN single point, 5 runs: from 19 s (12 atoms, 832 k-points) to 39 s (24 atoms, 104 k-points, cell with vacuum) on 16 vCPUs (AMD EPYC), summing to 2.6 min.", "r²SCAN single point, 4 runs: from 18 s (6 atoms, 1,352 k-points) to 1.8 min (6 atoms, 1,560 k-points) on 4 vCPUs (AMD EPYC), summing to 3.7 min.", "Together these used 3.9 vCPU-hours.", "These runs were for 5 cuts of its faces together."]}}